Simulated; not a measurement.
{"formula": "HfIrBi", "space_group": "F-43m", "property": "band gap", "method": {"name": "HSE06, without phonons or spin–orbit coupling, but for the values that name the coupling", "program": "dft", "known_error": "In our tests on nine compounds of Pd, Pt or Ir without moments, none an oxide, fluoride or chloride, HSE06 missed the measured gap by 0.3 eV on average, either way."}, "notes": ["In our tests on eight semiconductors of Ru or Ir, HSE06's gaps were 0.3 eV wider than measured on average, and r²SCAN's were the nearer in six.", "The change that spin–orbit coupling makes to the gap is from HSE06 made self-consistent with it."], "caution": "Some of these results are doubtful; see the notes after them.", "values": {"band_gap_eV": 0.06, "gap_type": "direct", "valence_top_at": "Γ", "conduction_bottom_at": "Γ", "least_direct_gap_eV": 0.06, "band_gap_with_spin_orbit_eV": 0.0}, "structure": {"cell": {"a": 6.417}, "sites": [["Hf", "4a", 0, 0, 0], ["Ir", "4c", 0.25, 0.25, 0.25], ["Bi", "4b", 0.5, 0.5, 0.5]], "relaxed_in": "r²SCAN", "starting_structure": "a calculated one from the Alexandria database"}, "ground_state": {"method": "r²SCAN", "program": "dft", "energy_above_hull_meV_per_atom": 0, "band_gap_eV": 0.0, "band_gap_with_spin_orbit_eV": 0.0, "magnetic_order": "none"}, "notes_on_the_results": {"notes": ["With the coupling, any gap is under 0.05 eV.", "The remaining notes are on the crystal's structure and ground state.", "The ground state's bands, in r²SCAN, touch or overlap only slightly, and that functional can close a real gap."]}, "run_times": {"this_property": ["HSE06 single point with band energies, 4 runs (3 atoms, 6×6×6 k-mesh, bands at 2 k-points): 11 to 15 s each on 16 vCPUs (AMD EPYC), summing to 56 s.", "HSE06+SOC single point (3 atoms, 6×6×6 k-mesh): 47 s on 16 vCPUs (AMD EPYC).", "Together these used 27 vCPU-minutes."]}}